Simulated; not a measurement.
{"formula": "ZnVP2O7", "space_group": "P-1", "property": "band gap", "method": {"name": "HSE06, without phonons or spin–orbit coupling", "program": "dft", "known_error": "In our tests on seven magnetic oxides of Ti or V, HSE06's gap was 0.9 to 2.2 eV wider than the measured one."}, "notes": ["HSE06's band edges were sought on its k-mesh, at points where the ground state's bands lie at or near their edges, and where its own levels pointed to a narrower gap. So a place that symmetry doesn't fix is usually taken from those bands, and is only rough.", "Excitations within a partly filled d shell can absorb light far below this gap.", "Coordinates of k are in the reciprocal axes of the conventional cell.", "The remaining notes are on the crystal's structure and ground state.", "r²SCAN+U can choose the wrong magnetic order, or give one to a crystal that really has none."], "caution": "The crystal's structure or ground state is in some doubt; see the notes after the results.", "structure": {"cell": {"a": 5.581, "b": 6.454, "c": 7.316, "alpha": 81.7, "beta": 87.41, "gamma": 71.12}, "sites": [["Zn", "2i", 0.2471, 0.152, 0.207], ["V", "2i", 0.3372, 0.6629, 0.6507], ["P", "2i", 0.1823, 0.684, 0.0935], ["P", "2i", 0.2327, 0.1977, 0.6208], ["O", "2i", 0.0543, 0.2078, 0.4655], ["O", "2i", 0.0813, 0.2798, 0.7982], ["O", "2i", 0.1014, 0.6936, 0.8941], ["O", "2i", 0.2894, 0.8625, 0.1209], ["O", "2i", 0.3456, 0.449, 0.1685], ["O", "2i", 0.3895, 0.3507, 0.5706], ["O", "2i", 0.3998, 0.9604, 0.6831]], "relaxed_in": "r²SCAN+U (U = 1 eV on V)", "starting_structure": "a calculated one from the Alexandria database"}, "values": {"band_gap_eV": 3.18, "gap_type": "indirect, but nearly direct", "valence_top_at": "near k = (0.21, 0.26, 0.27)", "conduction_bottom_at": "Γ", "least_direct_gap_eV": 3.19, "least_direct_gap_at": "Γ", "sizes_of_the_largest_moments_within_atomic_spheres_μB": {"V": 2.27}}, "ground_state": {"method": "r²SCAN+U", "program": "dft", "energy_above_hull_meV_per_atom": 20, "band_gap_eV": 2.16, "magnetic_order": "antiferromagnetic"}, "notes_on_the_results": {"notes": ["The remaining notes are on the crystal's structure and ground state.", "Another structure of this formula, one from the Materials Project in space group P2_1/c, lies 6 meV per atom below the crystal."]}, "run_times": {"this_property": ["HSE06 single point with band energies (22 atoms, 36 k-points, bands at 7 k-points, spin-polarised): 63 s on 16 vCPUs (AMD EPYC)."]}}